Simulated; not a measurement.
{"formula": "LaFeGa6", "space_group": "P4/mmm", "property": "magnetocrystalline anisotropy and orbital moments", "method": {"name": "r²SCAN with spin–orbit coupling, in the projected form, by second variation, summed by tetrahedra", "program": "dft", "known_error": "On 20 ferromagnetic metals in our tests, given their measured structures and orders, it had the measured easy direction for 16 and the anisotropy constant within a factor of two for 10, but another order can reverse its sign. r²SCAN has no unique form for spins that can tilt. On 60 random magnets with small cells, in the DFT code but with smearing, older PAW data and coarser k-meshes, the spin–orbit part in its multicollinear form, which we trust less, differed from the projected form's by a median of 21%, and had the other sign for 6. In the projected form, second variation came within 10% of self-consistent runs for 56 of the 58 of those that had both."}, "notes": ["In the calculated order, spins are opposed in all of the Fe–Fe pairs at 4.32 Å and in none at 6.11 Å. The real crystal's pattern can be another.", "The anisotropy is for 0 K, and includes the dipolar energy. We haven't tested the orbital moments against measurements.", "The remaining notes are on the crystal's structure and ground state.", "r²SCAN puts the magnetic metals Cr, Fe and Co too low in energy beside many of their compounds, so one that has been made can seem unstable, most of all where that element is among its competing phases.", "r²SCAN can give a metal moments that are too large, or that the real one lacks, and can choose the wrong order."], "structure": {"cell": {"a": 4.32, "c": 7.935}, "sites": [["La", "1a", 0, 0, 0], ["Fe", "1b", 0, 0, 0.5], ["Ga", "2h", 0.5, 0.5, 0.1527], ["Ga", "4i", 0, 0.5, 0.3342]], "relaxed_in": "r²SCAN", "starting_structure": "a calculated one from the Open Quantum Materials Database"}, "values": {"anisotropy_constant_MJ_per_m3": -0.46, "anisotropy_energy_meV_per_magnetic_atom": -0.42, "easy_plane_at_right_angles_to": "c", "direction_is_clear_of_the_k_point_error": true, "orbital_moments_μB": {"spins along c": {"La": 0.0, "Fe": 0.044}, "spins along a": {"La": -0.004, "Fe": 0.057}}}, "ground_state": {"method": "r²SCAN", "program": "dft", "energy_above_hull_meV_per_atom": 16, "magnetic_order": "antiferromagnetic"}, "notes_on_the_results": {"notes": ["Spin–orbit coupling is added to the collinear state by second variation. In r²SCAN the spin moments within atomic spheres are Fe ±2.31 μB.", "The spins lie in the plane at right angles to c. Along c they cost 0.42 meV per magnetic atom more, so K = −0.46 MJ/m³, to within about 0.01 from the k-points and how they are summed.", "In meV per magnetic atom, the energy along a less that along c is made of −0.43 from spin–orbit coupling in second variation with smearing, +0.00 from removing the smearing and +0.01 from the dipolar fields between the atoms (without a sample's shape). Half the change in each element's spin–orbit energy is La −0.04, Fe −0.31, Ga −0.08. That splits what two elements cause together equally between them, and would add up to the first part if second order were exact.", "Orbital moments are means over a site's atoms, projected on orthogonalised (Löwdin) atomic orbitals, in second variation, and positive where parallel to the atom's spin.", "The dipolar part is summed over the spin density of the run without spin–orbit coupling. It leaves out each atom's field on itself, taking an atom to be all the points that lie nearest to it.", "In its projected form, r²SCAN sees the spin density only along the direction that is being tested, so a tilt of the spins away from that direction has no exchange field.", "The finest k-mesh has 1,440 points. The directions' energies are summed on it by tetrahedra, which have no smearing but converge more slowly with the k-mesh. The density, the spin and orbital moments and the elements' shares have a Gaussian smearing of 0.1 eV. The PAW data and the cutoff, of 561 eV, are the defaults of the DFT code."]}, "run_times": {"this_property": ["r²SCAN single point (16 atoms, 180 k-points, spin-polarised): 20 s on 8 vCPUs (Intel Xeon).", "NumPy and SciPy, dipolar sum over the spin density: 5 s on 8 vCPUs (Intel Xeon).", "r²SCAN single point with force-theorem magnetic anisotropy, continued from the converged state (16 atoms, 180 k-points, 1,440-point k-mesh for the non-self-consistent bands, spin-polarised): 3.9 min on 8 vCPUs (Intel Xeon).", "Together these used 35 vCPU-minutes."]}}